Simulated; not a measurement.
{"formula": "Co2RhIr9", "space_group": "P4/mmm", "property": "altermagnetism and spin splitting", "method": {"name": "r²SCAN", "program": "dft", "known_error": "Its classing of a given order agreed with a second analysis for all 137 antiferromagnets in our tests, so it is as sure as the calculated order and structure."}, "notes": ["The values leave out spin–orbit coupling.", "The remaining notes are on the crystal's structure and ground state.", "r²SCAN puts the magnetic metals Cr, Fe and Co too low in energy beside many of their compounds, so one that has been made can seem unstable, most of all where that element is among its competing phases.", "r²SCAN can give a metal moments that are too large, or that the real one lacks, and can choose the wrong order."], "structure": {"cell": {"a": 3.802, "c": 11.389}, "sites": [["Co", "2g", 0, 0, 0.3351], ["Rh", "1a", 0, 0, 0], ["Ir", "1c", 0.5, 0.5, 0], ["Ir", "2e", 0, 0.5, 0.5], ["Ir", "2h", 0.5, 0.5, 0.3344], ["Ir", "4i", 0, 0.5, 0.169]], "relaxed_in": "r²SCAN", "starting_structure": "a calculated one from the Alexandria database"}, "values": {"is_altermagnet": false, "largest_spin_moment_within_a_sphere_μB": 2.05}, "ground_state": {"method": "r²SCAN", "program": "dft", "energy_above_hull_meV_per_atom": 35, "magnetic_order": "antiferromagnetic"}, "notes_on_the_results": {"notes": ["In the calculated order, spins are opposed in all of the Co–Co pairs at 3.76 Å and in half at 3.80 Å. The real crystal's pattern can be another.", "It isn't an altermagnet, since a translation takes one spin's atoms to the other's, which makes the two spins' bands the same at every k-point. None of the orders that were searched is one."]}}